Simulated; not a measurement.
{"formula": "Ti2VO5", "space_group": "Cmcm", "property": "relaxed structure and formation energy", "method": {"name": "r²SCAN+U (U = 1.4 eV on Ti and 1 eV on V)", "program": "dft", "known_error": "On oxides and halides with a U in our tests, it missed measured formation enthalpies by 0.03 eV per atom and volumes by 1% on average. Its competing phases and elements may have used any of our builds. Put on one zero, their energies agreed within 0.13 meV per atom in nine of ten, but about one magnetic run in fifty ended in another state."}, "notes": ["A learned potential took the relaxation's first steps, and DFT finished it. No distortion of lower symmetry was looked for, except any that an order of spins or orbitals brings, so the crystal may be unstable against one.", "The hull is built from a list of measured and predicted phases of these elements, in the same method. Most of those were relaxed by a learned potential and then loosely by DFT, which in a few left the potential's cell as it was.", "The energies of the metals with a U, and of O₂, F₂ and Cl₂, each have a shift that is fitted to measured formation enthalpies.", "A label such as O1 counts that element's sites, in the structure's order.", "The formation energy is relative to Ti's fitted energy, V's fitted energy and O₂'s fitted energy.", "r²SCAN+U can choose the wrong magnetic order, or give one to a crystal that really has none."], "caution": "Some of these results are doubtful; see the notes after them.", "structure": {"cell": {"a": 3.768, "b": 9.808, "c": 10.038}, "sites": [["Ti", "8f", 0, 0.135, 0.0634], ["V", "4c", 0, 0.808, 0.25], ["O", "4c", 0, 0.2272, 0.25], ["O", "8f", 0, 0.0463, 0.6134], ["O", "8f", 0, 0.3109, 0.5681]], "relaxed_in": "r²SCAN+U (U = 1.4 eV on Ti and 1 eV on V)", "before_relaxation": {"source": "a calculated one from the Open Quantum Materials Database", "space_group": "Cmcm", "cell": {"a": 3.781, "b": 9.806, "c": 10.071}, "sites": [["Ti", "8f", 0, 0.1343, 0.0633], ["V", "4c", 0, 0.8033, 0.25], ["O", "4c", 0, 0.2197, 0.25], ["O", "8f", 0, 0.0467, 0.6144], ["O", "8f", 0, 0.3131, 0.565]]}}, "values": {"formation_energy_eV_per_atom": -3.021, "energy_above_hull_meV_per_atom": 32, "band_gap_eV": 0.0, "states_at_fermi_level_per_eV_per_atom": 0.21, "unenhanced_sommerfeld_coefficient_mJ_per_K2_per_mol_of_atoms": 0.49, "density_g_per_cm3": 4.06, "volume_Å3_per_atom": 11.59, "magnetic_order": "ferromagnetic", "kind_of_order_is_decided_in_this_method": true, "net_moment_μB_per_formula_unit": 3.0, "dimensions_of_bonding": 3, "is_polar": false, "nearest_neighbours_Å": {"Ti–O": 1.85, "V–O": 1.98}, "neighbours": {"Ti": "6 O at 1.85 to 2.17 Å", "V": "6 O (2 at 1.98, 2 at 2.04 and 2 at 2.17 Å)", "O1": "2 V at 2.04 Å and 2 Ti at 2.08 Å", "O2": "2 Ti at 1.85 and 1.98 Å and 1 V at 1.98 Å", "O3": "3 Ti (2 at 1.96 and 1 at 2.17 Å) and 1 V at 2.17 Å"}, "shortest_distances_of_other_pairs_Å": {"Ti–Ti": 2.94, "Ti–V": 3.15, "V–V": 3.77}, "lowest_mixture_of_other_formulas": [{"formula": "TiVO3", "space_group": "R-3", "share_of_atoms": 0.625, "formation_energy_eV_per_atom": -2.905, "structure_is_from": "the Materials Project"}, {"formula": "TiO2", "space_group": "I4_1/amd", "share_of_atoms": 0.375, "formation_energy_eV_per_atom": -3.301, "structure_is_from": "the Materials Project"}], "energy_above_that_mixture_meV_per_atom": 32}, "notes_on_the_results": {"notes": ["The states at the Fermi level are averaged over about 0.1 eV. Its bands overlap so little that this average may be what gives it most of them, so they and the Sommerfeld coefficient are only rough.", "Through its 6 O, Ti shares edges with 3 Ti and 3 V, and corners with 3 Ti (Ti–O–Ti 128 to 148°) and 1 V. Through its 6 O, V shares edges with 6 Ti, and corners with 2 Ti and 2 V (V–O–V 134°).", "Another structure of this formula, one built by analogy in space group C2/c, lies 20 meV per atom below the crystal. That structure has a formation energy of −3.042 eV per atom and 10.7 Å³ per atom, and is listed with 16 atoms in its primitive cell. On its own mesh of k-points, that structure's gap is 0.2 eV in r²SCAN+U (a full calculation may find another magnetic order, and a gap that differs by about 1 eV).", "The TiO₂ in the mixture lies 8 meV per atom below its usual form, which is in space group P4_2/mnm (COD 9001681).", "Occupations of the d shells' natural orbitals, out of 1 for each spin, with U = 1.4 eV on Ti and 1 eV on V: Ti, majority 0.41, 0.28, 0.26, 0.21, 0.15 and minority 0.26, 0.25, 0.16, 0.13, 0.12; V, majority 0.97, 0.96, 0.55, 0.20, 0.19 and minority 0.16 × 2, 0.09, 0.06 × 2.", "The electrons with a U may settle in several states, and this is the lowest that a search found in this cell.", "It has no gap, as the valence and conduction bands overlap, by at least 0.14 eV.", "The crystal comes out as a metal with its U, which suits insulators: a U favours moments, and an order of charges or orbitals that would open a gap can be missed."]}, "run_times": {"relaxation_and_ground_state": ["The learned potential PET-OMat, first guess at the structure, which DFT may not use (16 atoms): 12 s on 4 vCPUs (AMD EPYC).", "r²SCAN+U single point, 7 runs (16 atoms): from 8 s (24 k-points, spin-polarised, light settings) to 25 s (96 k-points, spin-polarised, light settings) on 4 vCPUs (AMD EPYC), summing to 92 s.", "r²SCAN+U single point, 12 runs (spin-polarised): from 11 s (32 atoms, 48 k-points, light settings) to 2.4 min (32 atoms, 320 k-points) on 16 vCPUs (AMD EPYC), summing to 8.9 min.", "r²SCAN+U search for the lowest filling of the orbitals, 2 runs (16 atoms, spin-polarised, light settings): 10 s (12 k-points) and 82 s (24 k-points) on 4 vCPUs (AMD EPYC).", "r²SCAN+U relaxation, 3 runs (spin-polarised): from 34 s (16 atoms, 192 k-points, 8 steps) to 4.4 min (32 atoms, 96 k-points, 13 steps) on 16 vCPUs (AMD EPYC), summing to 7.2 min.", "r²SCAN+U single point with band energies, 5 runs (16 atoms, 450 k-points, spin-polarised): from 20 s (bands at 26 k-points) to 41 s (bands at 359 k-points) on 16 vCPUs (AMD EPYC), summing to 2.6 min.", "Together these used 5.2 vCPU-hours."]}}